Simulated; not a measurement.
{"step": "CHCHCCHCHCHCO* → CHCHCHCCHCH* + CO*", "face": "Rh(100)", "about": "Part of a network of reactions for the thermal atomic layer deposition of Rh on itself. The slab was cut from the crystal at rev-vdW-DF2's lattice (a = 3.811 Å), and is 7.6 Å thick, with its lowest 60% of atoms held. In rev-vdW-DF2 its surface energy is 14% above that of the lowest face that was tried, (111). In rev-vdW-DF2's tests of this slab with Cl, CO and an adatom, a finer k-mesh than the energies' moved an energy of adsorption by up to 0.01 eV (0.6%), a wider cell (where the site was the same) by 0.007 eV (0.4%), and more held layers by 0.02 eV (1.1%), where the percentages are of those energies' mean size.", "method": "Plane-wave PAW DFT in our DFT code. rev-vdW-DF2 made the structures and vibrations, from starts that learned potentials proposed, and r²SCAN+rVV10, optB88-vdW and RPBE are single points on those structures. optB88-vdW is close kin to rev-vdW-DF2, so their agreement shows little, and RPBE has no dispersion, so it binds large fragments too weakly. A star marks what is adsorbed. Each fragment is alone in its cell on a clean face, where a film that grows is crowded and rough. Energies are electronic, with no zero-point energy unless they say so. The slab is Rh80, with its lowest 48 atoms held, in a cell of 1.16 nm² by 25 Å, with a dipole correction. Its k-mesh is 2×2 shifted for structures and 3×3 for energies, which are extrapolated from a Gaussian smearing of 0.2 eV. Each energy had a search for lower electronic states. rev-vdW-DF2's also tested for a magnet, and the other methods have spin only where it found one. Wavenumbers are with the slab held still, so by the reduced mass the stretch of a bond to one of its atoms is too low, by up to about half where that atom is much the lighter. Reactants and products are each at their lowest found, and apart, from runs that aren't among those timed here. Atoms count as bonded within 1.22 times the sum of their covalent radii plus 0.1 Å, and hollows of different stacking aren't told apart.", "search": "The learned potential PET-MAD began 18 scans and 40 guesses with the bonds half made, and refined the lowest, which it also tried at 24 other places. Another learned potential climbed from 32 copies of the lowest tops. DFT tried 3 of the lowest paths, and a lower one may exist. Moves between sites and conformers are taken to be faster than the step. One calculator jumped between all these structures, which is the likely cause of any warning on its trajectory's energy.", "known_errors": ["Against 15 barriers of small molecules on Ru, Rh, Ir and NiAl, derived from measurements (three are those of functionals that match molecular beams, one of them RPBE), the mean absolute error was 0.41 eV (46% of the mean size) in rev-vdW-DF2, 0.50 (55%) in r²SCAN+rVV10, 0.35 (39%) in optB88-vdW and 0.16 (18%) in RPBE. On average rev-vdW-DF2 put the 7 from the gas 0.56 eV (77%) too low, the 5 splittings on the surface 0.29 eV (31%) too low and the 3 recombinations 0.28 eV (22%) too high. In rev-vdW-DF2, 29 differences between them of over 0.2 eV (0.87 on average) were 58% off, and 86% had the right sign. So rev-vdW-DF2 missed our pass mark (0.2 eV and 25%, with differences under 50% off and 85% right in sign). RPBE met it. Trends between faces are barely tested. No measured case had a halogen, a precursor or a large ligand, or was on Mo or a silicide.", "A random 162 steps were searched again on PET-MAD alone, about three times as hard and from another seed. In rev-vdW-DF2 its top was over 0.1 eV lower (about 14% of a typical barrier) in 24, and that much higher in 11. Only 10 of the lower ones were converged saddles that lead to the products, and those were at most 0.5 eV lower.", "As a test of the program alone, VASP made r²SCAN+rVV10 single points on the same structures for 1099 steps of smaller fragments without spin. Its barriers differed from our DFT code's by a mean 0.004 eV (0.6% of their mean size), and by at most 0.03."], "outcome": "The top is a saddle that was converged on DFT's forces, with a negative curvature along its mode. DFT relaxations from its two sides gave the structures before and after it. Those could stop at 0.05 eV/Å, so either may be a shelf and no true minimum.", "top_above_the_reactants_eV": {"rev-vdW-DF2": 0.88, "r²SCAN+rVV10": 0.98, "optB88-vdW": 0.86, "RPBE": 0.65, "range": "0.33 eV, 39% of their mean size (0.12 eV without RPBE)"}, "reaction_energy_eV": {"rev-vdW-DF2": -0.27, "r²SCAN+rVV10": -0.26, "optB88-vdW": -0.32, "RPBE": -0.61, "range": "0.35 eV, 96% of their mean size (0.06 eV without RPBE)", "signs": "agree"}, "rates": {"about": "By transition-state theory, at kT/h over the highest in free energy of the top and the two sides, with no tunnelling, diffusion or count of equivalent paths. Where two fragments meet, a constant is per site, and is to be multiplied by both coverages. The adsorbate's atoms vibrate harmonically on a rigid slab, with imaginary modes and those under 50 cm⁻¹ raised to that, which understates the entropy of what is loosely bound.", "°C": [200, 300, 400], "forward": {"rev-vdW-DF2_zero_point_change_to_the_top_eV": -0.05, "rev-vdW-DF2_prefactor_over_the_top_at_300_°C_per_s": "2.2e+13", "log10_rate_constant_per_s": {"rev-vdW-DF2": [4.4, 6.1, 7.2], "r²SCAN+rVV10": [3.4, 5.2, 6.5], "optB88-vdW": [4.7, 6.2, 7.4], "RPBE": [7.0, 8.1, 9.0], "range": [3.6, 2.9, 2.5], "range_without_RPBE": [1.3, 1.0, 0.9]}}, "backward": {"rev-vdW-DF2_zero_point_change_to_the_top_eV": 0.03, "rev-vdW-DF2_prefactor_over_the_top_at_300_°C_per_s": "1.1e+12", "log10_rate_constant_per_s": {"rev-vdW-DF2": [-0.5, 1.7, 3.2], "r²SCAN+rVV10": [-1.5, 0.9, 2.5], "optB88-vdW": [-0.8, 1.5, 3.0], "RPBE": [-1.5, 0.8, 2.5], "range": [1.0, 0.9, 0.7], "range_without_RPBE": [1.0, 0.8, 0.7]}}}, "in_rev-vdW-DF2": {"apart": {"CHCHCCHCHCHCO*": "C to 2 Rh (×3); C to 1 Rh (×4); O to 2 Rh", "CHCHCHCCHCH*": "C to 2 Rh (×3); C to 1 Rh (×3)", "CO*": "C to 2 Rh"}, "along_the_path": {"before": {"eV_against_the_top_on_the_structures_mesh": -0.88, "parting_C10–C12_Å": 1.44, "bonded": "C to 2 Rh (×3); C to 1 Rh (×4); O to 2 Rh"}, "top": {"eV_against_the_top_on_the_structures_mesh": 0.0, "parting_C10–C12_Å": 1.75, "bonded": "C to 2 Rh (×4); C to 1 Rh (×3)"}, "after": {"eV_against_the_top_on_the_structures_mesh": -0.94, "parting_C10–C12_Å": 3.15, "bonded": "C to 2 Rh (×3); C to 1 Rh (×3); C to 4 Rh"}}, "at_the_top": {"bonds_to_the_slab_Å": {"C1–Rh(s)": [1.99, 2.14], "C3–Rh(s)": [2.27], "C5–Rh(s)": [2.07, 2.07], "C6–Rh(s)": [2.16], "C8–Rh(s)": [2.18], "C10–Rh(s)": [2.11, 2.24], "C12–Rh(s)": [2.05, 2.07]}, "own_bonds_Å": {"C1–C3": 1.41, "C3–C5": 1.45, "C5–C6": 1.44, "C6–C8": 1.44, "C8–C10": 1.44, "C10–C12": 1.75, "C12–O13": 1.2}, "bader_charge_e": -0.76, "bader_charges_e": {"C1": -0.22, "C3": -0.06, "C5": -0.17, "C6": -0.07, "C8": -0.05, "C10": -0.2, "C12": 0.81, "O13": -1.06}, "work_function_eV": {"clean": 5.37, "with_it": 4.93}, "d_band_centre_of_the_bonded_atoms_when_clean_eV": -1.69, "largest_move_of_a_slab_atom_Å": 0.38, "wavenumbers_cm-1": "383i 119 148 165 256 262 294 340 352 370 402 419 461 487 525 557 569 693 744 786 852 871 925 948 996 1107 1148 1173 1211 1228 1368 1382 1394 1651 2962 2993 3000 3006 3026", "structure_Å": "C1 0.00 0.00 1.59; H2 0.02 0.92 2.19; C3 -0.72 -1.12 2.07; H4 -1.39 -0.99 2.93; C5 -0.47 -2.48 1.64; C6 -1.39 -3.47 2.12; H7 -2.24 -3.11 2.73; C8 -1.22 -4.90 2.13; H9 -1.88 -5.44 2.82; C10 -0.02 -5.60 1.75; H11 0.18 -6.51 2.33; C12 1.34 -4.51 1.74; O13 2.01 -4.46 2.73; Rh(s) 1.21 -0.27 0.04; Rh(s) -1.56 -0.25 0.14; Rh(s) 1.09 -2.98 0.37; Rh(s) -1.67 -2.98 0.03; Rh(s) -1.57 -5.71 0.13; Rh(s) 1.26 -5.70 0.07"}}, "run_times": ["a search for a fragment's poses with the learned potential PET-MAD (93 atoms): 998 s on 16 vCPUs (AMD EPYC).", "a search for a step's saddles with the learned potential PET-MAD (93 atoms): 1,244 s on 16 vCPUs (AMD EPYC).", "rev-vdW-DF2 search for a saddle and its ends in our DFT code, with the learned potential PET-MAD choosing the steps, 2 runs (93 atoms): 707 to 905 s each on 16 vCPUs (AMD EPYC, Intel Xeon).", "rev-vdW-DF2 relaxation of a slab in our DFT code (80 atoms): 67 s on 16 vCPUs (Intel Xeon).", "rev-vdW-DF2 single point on a slab in our DFT code, with a search for lower electronic states, 3 runs (80 to 93 atoms): 36 to 509 s each on 16 vCPUs (AMD EPYC).", "r²SCAN+rVV10 single point on a slab in our DFT code, with a search for lower electronic states, 2 runs (80 to 93 atoms): 157 to 277 s each on 16 vCPUs (AMD EPYC).", "optB88-vdW single point on a slab in our DFT code, with a search for lower electronic states, 2 runs (80 to 93 atoms): 122 to 129 s each on 16 vCPUs (Intel Xeon).", "RPBE single point on a slab in our DFT code, with a search for lower electronic states, 2 runs (80 to 93 atoms): 66 to 153 s each on 16 vCPUs (AMD EPYC, Intel Xeon).", "searches for saddles and their ends with a learned potential, and not DFT (93 atoms): 11 s on one shared H100.", "rev-vdW-DF2 force constants of an adsorbate by finite differences in our DFT code, 3 runs (93 atoms): 566 to 1,324 s each on 16 vCPUs (AMD EPYC, Intel Xeon)."]}